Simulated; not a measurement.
{"formula": "MgScGaS4", "space_group": "Pnma", "property": "elastic stiffness", "method": {"name": "r²SCAN, from the stresses under strains of about 1% with the atoms relaxed, at 0 K", "program": "dft", "known_error": "In our tests of r²SCAN on semiconductors and insulators without moments, the bulk modulus was typically 6% from the measured one (167 crystals), and the shear modulus 4%, mostly too high (57)."}, "notes": ["The constants are the independent ones, in Voigt's notation, with x along a and y in the plane of a and b.", "The first three moduli are a polycrystal's, as Hill's means of Reuss's and Voigt's bounds, and they give the sound speeds and the Debye temperature. The hydrostatic bulk modulus is a single crystal's, in the limit of zero pressure. The minimum conductivity is Cahill's estimate of what vibrations alone would carry in the same solid fully disordered, at high temperature, and isn't the crystal's.", "An elastically stable crystal can still have unstable vibrations.", "The remaining notes are on the crystal's structure and ground state.", "The gap in r²SCAN is typically 20 to 30% too narrow, by our tests."], "values": {"bulk_modulus_GPa": 64.6, "shear_modulus_GPa": 33.3, "young_modulus_GPa": 85.2, "poisson_ratio": 0.28, "elastically_stable": true, "elastic_constants_GPa": {"C11": 99.6, "C12": 39.2, "C13": 39.8, "C22": 106, "C23": 39.1, "C33": 146, "C44": 32.0, "C55": 31.4, "C66": 27.7}, "density_g_per_cm3": 3.04, "hydrostatic_bulk_modulus_GPa": 63.8, "bulk_modulus_bounds_GPa": [63.8, 65.4], "shear_modulus_bounds_GPa": [32.7, 33.8], "universal_anisotropy_index": 0.19, "bulk_over_shear_modulus": 1.94, "young_moduli_along_x_y_z_GPa": [80.3, 86.5, 125], "linear_compressibilities_along_x_y_z_per_TPa": [6.35, 5.77, 3.56], "longitudinal_sound_speed_km_per_s": 5.98, "transverse_sound_speed_km_per_s": 3.31, "mean_sound_speed_km_per_s": 3.69, "debye_temperature_K": 399, "minimum_lattice_thermal_conductivity_W_per_m_K": 0.93}, "structure": {"cell": {"a": 12.864, "b": 7.454, "c": 6.085}, "sites": [["Mg", "4c", 0.234, 0.25, 0.4941], ["Sc", "4a", 0, 0, 0], ["Ga", "4c", 0.4098, 0.25, 0.9093], ["S", "4c", 0.0731, 0.25, 0.7494], ["S", "4c", 0.4095, 0.25, 0.2781], ["S", "8d", 0.1657, 0.5101, 0.2437]], "relaxed_in": "r²SCAN", "starting_structure": "a calculated one from the Open Quantum Materials Database"}, "ground_state": {"method": "r²SCAN", "program": "dft", "energy_above_hull_meV_per_atom": 0, "magnetic_order": "none"}, "run_times": {"this_property": ["r²SCAN relaxation in a fixed cell for the elastic constants, 7 runs (28 atoms, 36 k-points): from 17 s (2 steps) to 28 s (5 steps) on 16 vCPUs (AMD EPYC), summing to 2.9 min."]}}